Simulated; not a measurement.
{"formula": "CsSn", "space_group": "P-43n", "property": "refractive index and optical absorption", "method": {"name": "r²SCAN by independent particles, moved to HSE06's gap, without excitons, local fields, phonons or spin–orbit coupling", "program": "dft", "known_error": "In our tests on 54 crystals with direct gaps over 1.2 eV, it missed the refractive index measured below the gap by 3% on average, while Abbe numbers were about a quarter too high, and absorption near the edge was often only half the measured."}, "notes": ["The onsets share the error of HSE06's gap. In our tests on 150 semiconductors to which it gave 1 to 4 eV, HSE06 missed the measured gap by 0.3 eV on average, and was up to about 1 eV too narrow in ionic ones.", "The remaining notes are on the crystal's structure and ground state.", "The gap in r²SCAN is typically 20 to 30% too narrow, by our tests."], "caution": "Some of these results are doubtful; see the notes after them.", "values": {"refractive_index_at_long_wavelengths": 2.83, "electronic_permittivity": 8.0, "refractive_index_at_589_nm": 4.16, "abbe_number": null, "onset_of_direct_absorption_at_1_per_μm_eV": 1.61, "onset_above_band_gap_eV": 0.0, "onset_of_direct_absorption_at_10_per_μm_eV": 2.03, "direct_absorption_at_589_nm_per_μm": 17, "efficiency_of_an_ideal_solar_cell_0.5_μm_thick_by_direct_absorption_percent": 29.9}, "structure": {"cell": {"a": 14.688}, "sites": [["Cs", "8e", 0.1666, 0.1666, 0.1666], ["Cs", "24i", 0.0655, 0.1414, 0.6638], ["Sn", "8e", 0.429, 0.429, 0.429], ["Sn", "24i", 0.0661, 0.4231, 0.6802]], "relaxed_in": "r²SCAN", "starting_structure": "a measured one from the Crystallography Open Database"}, "ground_state": {"method": "r²SCAN", "program": "dft", "energy_above_hull_meV_per_atom": 0, "magnetic_order": "none"}, "notes_on_the_results": {"notes": ["Every transition is moved up by 0.14 eV, which makes the least direct gap 1.61 eV, as in HSE06. That is also its band gap.", "The transition across r²SCAN's least direct gap, at X, is weak: its Kane energy 2|p|²/m is 0.23 eV, as a mean over polarisations. Several states lie at each end, and the Kane energy is summed over those at one end. The first transition at that point whose mean Kane energy is 1 eV or more lies 0.51 eV higher.", "Up to 9 eV, the mean ε₂, smoothed by 0.1 eV, has peaks of 15 at 2.7 eV and 13 at 3.2 eV.", "Light of 589 nm lies above the direct gap, so the index there is the real part of a complex one, which we haven't tested and which can change fast with the wavelength. The index rises by 0.0592 from 656 to 486 nm, for an Abbe number of 53.3, which doesn't count, since the crystal absorbs at or near those wavelengths.", "Sunlight (AM1.5G) offers 25.3 mA/cm² above the band gap of 1.61 eV, of which a film 500 nm thick on a mirror, with no reflection at its front, absorbs 24.9. With only the radiative loss of a perfect absorber with that gap, a film's efficiency would be 29.9%.", "The remaining notes are on the crystal's structure and ground state.", "Its volume ends 5% larger than in the measured structure from which it began, which is beyond the usual error."]}, "run_times": {"this_property": ["HSE06 single point with band energies (64 atoms, 4 k-points, bands at 1 k-point): 72 s on 32 vCPUs (Intel Xeon).", "r²SCAN single point with independent-particle optics (64 atoms, 2×2×2 k-mesh, 876 bands, k·p interpolation between the k-points): 4.6 min on 16 vCPUs (Intel Xeon).", "r²SCAN single point with independent-particle optics (64 atoms, 2×2×2 k-mesh, 1 k-point for the optics, 121 empty bands): 3.0 min on 16 vCPUs (Intel Xeon).", "Together these used 2.6 vCPU-hours."]}}